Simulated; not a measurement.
{"formula": "SrLa5Mg4", "space_group": "P4/mmm", "property": "magnetic ground state among collinear orders", "method": {"name": "r²SCAN", "program": "dft", "known_error": "On metals with no moment on V to Ni or in an f shell in our tests, it told rightly whether a magnet has a net moment or is an antiferromagnet in 4 of 7, gave moments to 7 of 18 that have no magnetic order, and made weak magnets' moments several times too large. Its competing phases and elements may have used any of our builds. Put on one zero, their energies agreed within 0.13 meV per atom in nine of ten, but about one magnetic run in fifty ended in another state."}, "notes": ["The moments are spins alone, and a site's is that within a sphere whose radius is about 0.4 of its atom's shortest bond.", "A label such as La1 counts that element's sites, in the structure's order.", "r²SCAN can give a metal moments that are too large, or that the real one lacks, and can choose the wrong order."], "caution": "Some of these results are doubtful; see the notes after them.", "values": {"magnetic_order": "antiferromagnetic", "kind_of_order_is_decided_in_this_method": true, "net_moment_μB_per_formula_unit": 0.0, "site_moments_μB": {"La1": [0.13, -0.13], "La2": [0.29, -0.29], "La3": [0.08, -0.08]}}, "structure": {"cell": {"a": 3.997, "c": 21.663}, "sites": [["Sr", "1a", 0, 0, 0], ["La", "1d", 0.5, 0.5, 0.5], ["La", "2h", 0.5, 0.5, 0.1374], ["La", "2h", 0.5, 0.5, 0.3161], ["Mg", "2g", 0, 0, 0.2265], ["Mg", "2g", 0, 0, 0.4077]], "relaxed_in": "r²SCAN", "starting_structure": "a calculated one from the Alexandria database"}, "ground_state": {"method": "r²SCAN", "program": "dft", "energy_above_hull_meV_per_atom": 34}, "notes_on_the_results": {"notes": ["By their coarse meshes of k-points, the list's energies can be several meV off.", "Spins are parallel out to 5.65 Å, and opposed in all of the La2–La2 pairs at 5.95 Å and in all at 7.17 Å. The spins form (001) layers 6.0 to 15.7 Å apart, two up and two down.", "This is the lowest state found from 13 collinear starts. The list's distances and energies, per magnetic atom, are from rougher runs with fewer k-points, on the structure relaxed from parallel spins. With the full k-points, and relaxed only where that promised a gain, this state lies 23 meV per magnetic atom below the state whose large La spins are parallel. Relaxing this order promised next to no gain, so its structure is the one to which the parallel start relaxed. The list leaves out the state without moments, which lies at +12.0. The atoms that count as magnetic here are 2/5 of the La."]}}